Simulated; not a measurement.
{"formula": "RbKS", "space_group": "Pnma", "property": "relaxed structure and formation energy", "method": {"name": "r²SCAN+rVV10", "program": "dft", "known_error": "On compounds with a large volume per atom in our tests, it missed measured formation enthalpies by 0.06 eV per atom and volumes by 1.7% on average. Its competing phases and elements may have used one too. Put on one zero, their energies agreed within 0.13 meV per atom in nine of ten, but about one magnetic run in fifty ended in another state."}, "notes": ["A learned potential took the relaxation's first steps, and DFT finished it. No distortion of lower symmetry was looked for, except any that an order of spins or orbitals brings, so the crystal may be unstable against one.", "The hull is built from a list of measured and predicted phases of these elements, in the same method. Most of those were relaxed by a learned potential and then loosely by DFT, which in a few left the potential's cell as it was.", "The formation energy is relative to bcc Rb, bcc K and orthorhombic S₈.", "The gap in r²SCAN+rVV10 is typically 20 to 30% too narrow, by our tests."], "caution": "Some of these results are doubtful; see the notes after them.", "values": {"formation_energy_eV_per_atom": -1.271, "energy_above_hull_meV_per_atom": 0, "cohesive_energy_eV_per_atom": 2.88, "band_gap_eV": 2.9, "gap_is_direct": true, "least_direct_gap_eV": 2.9, "density_g_per_cm3": 2.74, "volume_Å3_per_atom": 31.65, "magnetic_order": "none", "dimensions_of_bonding": 3, "is_polar": false, "nearest_neighbours_Å": {"K–S": 3.11, "Rb–S": 3.36}, "neighbours": {"Rb": "5 S (1 at 3.36, 2 at 3.47 and 2 at 3.63 Å) and 2 K at 3.64 Å", "K": "4 S (3 at 3.11 and 1 at 3.16 Å) [KS₄ tetrahedron, angles 102 to 118°]", "S": "4 K (3 at 3.11 and 1 at 3.16 Å) and 5 Rb (1 at 3.36, 2 at 3.47 and 2 at 3.63 Å)"}, "shortest_distances_of_other_pairs_Å": {"K–K": 3.77}, "lowest_mixture_of_other_formulas": [{"formula": "K2S", "space_group": "Fm-3m", "share_of_atoms": 0.5, "formation_energy_eV_per_atom": -1.27, "structure_is_from": "the Materials Project"}, {"formula": "Rb2S", "space_group": "Fm-3m", "share_of_atoms": 0.5, "formation_energy_eV_per_atom": -1.227, "structure_is_from": "the Materials Project"}], "energy_above_that_mixture_meV_per_atom": -22}, "structure": {"cell": {"a": 8.135, "b": 4.977, "c": 9.38}, "sites": [["Rb", "4c", 0.0209, 0.25, 0.1821], ["K", "4c", 0.1502, 0.25, 0.576], ["S", "4c", 0.2635, 0.25, 0.8923]], "relaxed_in": "r²SCAN+rVV10", "before_relaxation": {"source": "a calculated one from the Materials Project", "space_group": "Pnma", "cell": {"a": 8.264, "b": 5.004, "c": 9.466}, "sites": [["Rb", "4c", 0.0214, 0.25, 0.1776], ["K", "4c", 0.1469, 0.25, 0.5758], ["S", "4c", 0.2637, 0.25, 0.891]]}}, "notes_on_the_results": {"notes": ["Learned potentials relaxed some other structures of this formula and put them higher, and DFT didn't calculate them, so one may still be lower. The nearest is in space group P4/nmm, and is estimated to lie about 35 meV per atom higher.", "The relaxed crystal is itself among the listed phases, one from the Materials Project, and the Materials Project or the COD lists a sample in its space group.", "No moments survive from a start with parallel spins.", "The band gap is direct, at Γ."]}, "run_times": {"relaxation_and_ground_state": ["r²SCAN+rVV10 single point, 2 runs (12 atoms): 12 s (24 k-points, spin-polarised) and 24 s (108 k-points) on 4 vCPUs (AMD EPYC).", "r²SCAN+rVV10 relaxation (12 atoms, 24 k-points, 4 steps): 26 s on 4 vCPUs (AMD EPYC).", "r²SCAN+rVV10 single point with band energies (12 atoms, 24 k-points, bands at 54 k-points): 10 s on 16 vCPUs (AMD EPYC).", "r²SCAN+rVV10 single point with band energies (12 atoms, 24 k-points, bands at 4 k-points): 13 s on 4 vCPUs (AMD EPYC).", "Together these used 7.7 vCPU-minutes."]}}